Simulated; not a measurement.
{"material": "amorphous SiO₂/largely crystalline HfO₂ with an oxide layer of 50% Gd and 50% P", "family": "dipole layers between amorphous silica and largely crystalline hafnia", "design": {"dopant": "P", "codopant": "Gd", "share": 50}, "added_cations_1e14_per_cm2": {"Gd": 3.63, "P": 3.63}, "method": "Learned potentials made this structure. NEP89 quenched the two films, and PET-MAD relaxed them, and then, with every mass set to 25 u, melted the middle of the stack at 5000 K, held it at 3200 K for 4.5 ps, cooled it to 1400 K in 9 ps and then to 100 K, and relaxed it. r²SCAN in VASP at 420 eV (PAW, Γ point, dipole correction) then relaxed it for up to 12 steps, towards 0.12 eV/Å. Atoms tagged 0 stayed where the potentials put them, and those tagged 2 moved as one body. A threshold shift is the vacuum step of a blank, which is the same stack with a layer of HfO₂, less this stack's. The learned potential is poor for open 4f shells, so it melted Y in place of Gd, and only the DFT relaxation tells the two apart. There Gd is trivalent, with its 4f electrons held in the core, so their levels are left out of the gap. In trials with P alone, no chain of bonds joined the silica to the hafnia in 3 of 16 cells. The shift of such a cell is that of two separate faces with the oxide between them, and not of a bonded gate stack. Our DFT code has no PAW file of Eu, Gd or Yb with 4f in the core, so VASP calculated these cells. The undoped ones are our DFT code's.", "check_against_measurements": "This method missed its check: for six elements, differences between mean shifts were 0.32 V off, where 0.25 was allowed and predicting no change gives 0.44. That supports a large change's direction, and not its size. The other quantities are unchecked. Measured with Gd alone, in other stacks: about −0.35 V from a cap of unknown dose, though +0.11 V without the gate's silicon overlayer (Caraveo-Frescas et al., Applied Physics Letters, 2012). No measured shift was compared for P.", "limits": "There is no silicon channel, gate metal or fixed charge, and the layer was put at the interface by hand. The potentials have no explicit long-range electrostatics. PET-MAD's energies favour large dipoles more than r²SCAN's do, so it probably exaggerates differences between layers. The slab's free faces can set its gap. The melt's height is fixed by an assumed volume for each oxide, which the added thickness mostly repeats.", "note": "This is one small glass. Its step scatters from glass to glass by 0.6 to 1.2 V, depending on the layer, so only the mean of many is a prediction. A state's shares are of its weight inside VASP's PAW spheres, and another division would give other shares.", "zero_of_the_shifts": "The blank only adds HfO₂ to HfO₂, which should shift nothing, yet its vacuum step lies 0.26 ± 0.05 V from that of the stack with no layer, for an unknown cause. So the zero of these shifts is unsure by about that much, and those from the blank were mostly more negative than the measured ones.", "threshold_shift_of_all_cells_V": {"mean": -0.364, "standard_error": 0.089, "cells": 127, "mean_from_the_stack_with_no_layer": -0.092}, "r2SCAN": {"vacuum_step_hafnia_less_silica_eV": -0.975, "slab_gap_eV": 4.215, "highest_filled_state_shares": {"O": 0.88, "Si": 0.0, "Hf": 0.1, "Gd": 0.02, "P": 0.0}, "lowest_empty_state_shares": {"O": 0.14, "Si": 0.0, "Hf": 0.86, "Gd": 0.0, "P": 0.0}, "threshold_shift_V": -0.574, "largest_force_left_eV_per_angstrom": 0.208, "dopants": {"Gd": {"effective_coordination_number": 5.05, "oxygen_bond_angstrom": 2.263, "share_of_its_oxygens_on_Si": 0.25, "share_of_its_oxygens_on_Hf": 0.55}, "P": {"effective_coordination_number": 3.93, "oxygen_bond_angstrom": 1.529, "share_of_its_oxygens_on_Si": 0.13, "share_of_its_oxygens_on_Hf": 0.47}}, "Si_O_Si_bridges": 44, "oxygens_on_one_Si": 8, "O_O_bonds": 0}, "structure_from_the_learned_potentials": {"cell_angstrom": [10.5, 10.5, 30.0], "elements": "O O Si O O O O O O O Si O O O Si Si O O Si Si O O Si Si O O Si O Si Si O Si Si Si Si Si O Si Si O Si O Si O O O O O Si O O O O O O Si O O O O O O O Si O O Si O O O O O Hf O O Hf O O O O O Hf Hf Hf O Hf O O O O Hf O O O Hf O O Hf Hf O O O O O O O Hf O O O Hf Hf Hf O O O O O O O O Hf O O O Hf Hf Hf O Hf O Hf O O Hf O O O O Hf Hf Hf O O Gd O O Gd O O O Gd O O O P Gd O O O O P P O P O O O", "tags": "010111010010110100001001011111000111000000000101000011110111110111111000211212212211112222212211112211211212211121122121221121121222211211221221111111111111111111111111", "positions_angstrom": [[8.918, 8.432, 8.501], [1.71, 0.732, 13.536], [9.775, 1.052, 7.268], [6.288, 9.448, 13.262], [8.31, 8.725, 14.994], [5.905, 0.685, 11.303], [4.837, 8.443, 8.099], [0.796, 1.452, 16.387], [6.283, 1.078, 8.715], [0.777, 1.049, 6.68], [5.454, 0.182, 12.748], [5.702, 6.305, 5.671], [0.256, 0.691, 11.388], [5.272, 6.96, 10.161], [7.134, 6.383, 6.543], [0.244, 1.038, 12.968], [3.78, 4.45, 5.416], [2.109, 9.531, 5.556], [1.842, 8.138, 6.397], [5.511, 2.351, 8.07], [0.323, 2.723, 18.447], [2.535, 3.349, 7.37], [4.111, 5.93, 6.067], [7.965, 3.944, 10.538], [6.579, 3.515, 7.847], [9.651, 0.37, 13.954], [0.437, 1.566, 10.016], [3.514, 5.363, 12.148], [9.345, 9.912, 15.351], [8.892, 8.718, 10.073], [4.159, 5.885, 7.691], [8.142, 3.76, 7.569], [2.794, 3.078, 8.939], [10.391, 3.8, 11.917], [2.298, 5.397, 11.141], [1.643, 8.464, 10.772], [8.94, 2.442, 6.968], [2.239, 0.499, 6.254], [9.228, 8.556, 6.911], [8.087, 7.658, 6.141], [5.133, 6.892, 8.534], [8.111, 5.044, 6.544], [3.501, 2.99, 6.105], [4.367, 2.756, 9.138], [4.866, 2.257, 6.595], [0.064, 3.034, 10.523], [2.849, 6.98, 5.748], [7.938, 7.57, 10.768], [3.508, 9.333, 8.429], [3.264, 0.193, 7.535], [6.653, 6.576, 8.086], [2.259, 8.384, 7.966], [8.09, 10.155, 10.292], [1.962, 6.891, 10.566], [0.99, 4.933, 12.054], [2.601, 9.919, 13.27], [0.204, 7.961, 6.454], [2.433, 4.374, 9.858], [7.652, 2.35, 10.612], [6.339, 6.717, 12.681], [3.922, 10.296, 12.501], [10.484, 2.682, 13.168], [8.663, 4.085, 9.08], [7.038, 0.903, 10.19], [2.846, 9.376, 9.997], [6.804, 5.045, 10.658], [6.618, 6.611, 11.074], [1.931, 1.773, 9.438], [8.892, 4.357, 11.829], [9.102, 10.183, 6.659], [2.8, 1.732, 5.323], [9.939, 0.973, 8.888], [10.352, 8.044, 24.25], [4.878, 0.031, 21.057], [10.371, 10.446, 19.02], [6.851, 2.797, 24.253], [2.096, 2.828, 20.444], [1.604, 4.09, 24.625], [3.352, 1.321, 22.863], [8.744, 0.587, 16.364], [10.35, 9.296, 22.667], [3.352, 2.795, 24.251], [5.076, 8.297, 18.198], [1.241, 6.493, 19.319], [1.892, 5.774, 17.477], [0.156, 3.695, 20.498], [8.602, 1.651, 24.677], [3.352, 6.572, 22.865], [6.853, 6.571, 22.865], [8.6, 9.34, 24.625], [8.602, 5.459, 23.152], [8.2, 8.058, 20.213], [10.352, 6.574, 22.861], [1.6, 1.649, 24.675], [3.259, 8.534, 20.744], [0.259, 8.03, 18.609], [5.455, 8.054, 20.299], [10.044, 9.02, 20.401], [3.352, 8.045, 24.252], [5.101, 1.649, 24.676], [1.962, 0.032, 21.034], [1.667, 5.223, 21.055], [10.351, 1.323, 22.864], [6.463, 9.604, 18.448], [3.74, 4.308, 18.408], [5.102, 6.899, 24.677], [6.91, 6.401, 20.08], [6.851, 9.295, 22.668], [10.351, 4.046, 22.67], [8.213, 5.276, 21.067], [6.869, 3.248, 20.59], [6.611, 4.733, 16.879], [6.853, 8.044, 24.252], [6.228, 6.637, 18.081], [4.211, 7.448, 14.365], [5.097, 4.09, 24.626], [8.598, 4.091, 24.627], [8.294, 3.806, 16.666], [6.852, 1.322, 22.865], [6.774, 4.38, 18.973], [8.604, 6.899, 24.677], [5.102, 0.209, 23.152], [10.304, 5.167, 19.332], [3.443, 9.529, 19.018], [3.351, 4.045, 22.667], [3.316, 1.203, 20.182], [6.752, 9.838, 20.419], [1.6, 0.21, 23.15], [5.308, 5.347, 21.046], [5.101, 5.46, 23.153], [5.101, 9.339, 24.625], [8.6, 0.21, 23.152], [6.851, 4.044, 22.669], [6.538, 6.054, 15.355], [3.55, 4.459, 20.485], [1.6, 9.34, 24.623], [1.32, 7.958, 20.868], [8.636, 10.46, 21.02], [3.352, 9.294, 22.668], [10.352, 2.795, 24.253], [6.663, 7.89, 14.411], [1.601, 5.46, 23.153], [1.6, 6.899, 24.677], [3.302, 6.736, 19.673], [9.33, 2.468, 15.374], [5.372, 8.849, 15.946], [5.411, 1.316, 13.961], [8.788, 1.315, 18.683], [1.811, 8.832, 12.383], [0.22, 9.279, 15.816], [3.042, 9.559, 14.846], [4.728, 5.317, 13.836], [5.777, 3.279, 15.536], [2.132, 3.434, 16.737], [3.261, 8.103, 16.794], [3.936, 8.443, 15.468], [1.34, 9.625, 17.528], [8.897, 2.754, 20.391], [4.722, 2.763, 20.55], [7.667, 2.36, 14.091], [0.003, 8.68, 10.496], [6.19, 2.662, 14.167], [2.958, 4.756, 17.17], [6.862, 1.381, 19.732], [1.43, 2.242, 17.508], [3.864, 5.1, 16.027], [5.762, 3.592, 13.056], [2.495, 1.358, 18.189]]}, "structure_after_r2SCAN": {"cell_angstrom": [10.5, 10.5, 30.0], "elements": "O O Si O O O O O O O Si O O O Si Si O O Si Si O O Si Si O O Si O Si Si O Si Si Si Si Si O Si Si O Si O Si O O O O O Si O O O O O O Si O O O O O O O Si O O Si O O O O O Hf O O Hf O O O O O Hf Hf Hf O Hf O O O O Hf O O O Hf O O Hf Hf O O O O O O O Hf O O O Hf Hf Hf O O O O O O O O Hf O O O Hf Hf Hf O Hf O Hf O O Hf O O O O Hf Hf Hf O O Gd O O Gd O O O Gd O O O P Gd O O O O P P O P O O O", "tags": "010111010010110100001001011111000111000000000101000011110111110111111000211212212211112222212211112211211212211121122121221121121222211211221221111111111111111111111111", "positions_angstrom": [[8.918, 8.432, 8.501], [1.692, 0.688, 13.545], [9.775, 1.052, 7.268], [6.176, 9.163, 12.98], [8.196, 8.725, 14.805], [5.904, 0.653, 11.268], [4.837, 8.443, 8.099], [0.951, 1.01, 16.186], [6.283, 1.078, 8.715], [0.777, 1.049, 6.68], [5.515, 0.062, 12.695], [5.702, 6.305, 5.671], [0.331, 0.658, 11.326], [5.278, 6.946, 10.152], [7.134, 6.383, 6.543], [0.266, 1.006, 12.894], [3.78, 4.45, 5.416], [2.109, 9.531, 5.556], [1.842, 8.138, 6.397], [5.511, 2.351, 8.07], [0.378, 2.356, 18.152], [2.535, 3.349, 7.37], [4.111, 5.93, 6.067], [7.964, 3.899, 10.528], [6.579, 3.515, 7.847], [9.629, 0.291, 13.77], [0.461, 1.564, 9.984], [3.54, 5.272, 12.007], [9.312, 9.836, 15.139], [8.896, 8.686, 10.075], [4.159, 5.885, 7.691], [8.142, 3.76, 7.569], [2.794, 3.078, 8.939], [10.401, 3.799, 11.885], [2.282, 5.396, 11.073], [1.649, 8.461, 10.749], [8.94, 2.442, 6.968], [2.239, 0.499, 6.254], [9.228, 8.556, 6.911], [8.087, 7.658, 6.141], [5.133, 6.892, 8.534], [8.111, 5.044, 6.544], [3.501, 2.99, 6.105], [4.367, 2.756, 9.138], [4.866, 2.257, 6.595], [0.07, 3.024, 10.496], [2.849, 6.98, 5.748], [7.957, 7.506, 10.735], [3.508, 9.333, 8.429], [3.264, 0.193, 7.535], [6.653, 6.576, 8.086], [2.259, 8.384, 7.966], [8.09, 10.118, 10.285], [1.976, 6.896, 10.518], [0.972, 4.964, 11.997], [2.602, 9.897, 13.271], [0.204, 7.961, 6.454], [2.374, 4.382, 9.791], [7.693, 2.302, 10.593], [6.392, 6.539, 12.612], [3.924, 10.43, 12.605], [10.569, 2.659, 13.103], [8.663, 4.085, 9.08], [7.049, 0.872, 10.176], [2.852, 9.386, 9.987], [6.777, 4.975, 10.589], [6.638, 6.545, 11.011], [1.949, 1.762, 9.407], [8.891, 4.334, 11.809], [9.102, 10.183, 6.659], [2.8, 1.732, 5.323], [9.939, 0.973, 8.888], [10.426, 7.707, 23.937], [4.949, -0.283, 20.782], [10.519, 10.07, 18.787], [6.925, 2.459, 23.939], [2.151, 2.489, 20.183], [1.678, 3.752, 24.311], [3.426, 0.984, 22.55], [8.809, 0.519, 16.191], [10.424, 8.959, 22.353], [3.426, 2.458, 23.937], [5.112, 7.989, 17.983], [1.316, 6.17, 18.992], [1.835, 5.468, 17.101], [0.235, 3.374, 20.207], [8.676, 1.314, 24.364], [3.426, 6.235, 22.552], [6.927, 6.234, 22.551], [8.674, 9.002, 24.311], [8.676, 5.122, 22.839], [8.242, 7.732, 19.977], [10.427, 6.236, 22.548], [1.675, 1.312, 24.362], [3.299, 8.251, 20.437], [0.257, 7.656, 18.319], [5.5, 7.758, 20.068], [10.114, 8.641, 20.114], [3.426, 7.708, 23.938], [5.175, 1.312, 24.363], [2.055, -0.313, 20.749], [1.772, 4.919, 20.728], [10.425, 0.985, 22.551], [6.544, 9.266, 18.212], [3.641, 4.03, 18.118], [5.176, 6.562, 24.363], [6.963, 6.104, 19.88], [6.925, 8.958, 22.355], [10.425, 3.709, 22.357], [8.296, 4.962, 20.779], [6.939, 2.918, 20.308], [6.78, 4.615, 16.707], [6.927, 7.707, 23.938], [6.338, 6.377, 17.907], [4.201, 7.298, 14.141], [5.172, 3.753, 24.312], [8.672, 3.754, 24.313], [8.546, 3.999, 16.419], [6.926, 0.985, 22.552], [6.819, 4.052, 18.711], [8.678, 6.562, 24.364], [5.176, -0.128, 22.838], [10.406, 4.822, 19.031], [3.554, 9.289, 18.748], [3.425, 3.708, 22.353], [3.404, 0.874, 19.915], [6.806, 9.506, 20.158], [1.674, -0.128, 22.836], [5.338, 5.03, 20.752], [5.175, 5.122, 22.839], [5.175, 9.002, 24.312], [8.674, -0.127, 22.838], [6.925, 3.707, 22.355], [6.492, 5.957, 15.221], [3.614, 4.091, 20.19], [1.674, 9.003, 24.309], [1.383, 7.624, 20.552], [8.719, 10.13, 20.691], [3.426, 8.957, 22.354], [10.426, 2.458, 23.939], [6.632, 7.753, 14.272], [1.675, 5.122, 22.839], [1.674, 6.562, 24.364], [3.373, 6.549, 19.25], [9.572, 2.483, 15.361], [5.335, 8.678, 15.776], [5.837, 1.052, 13.988], [8.859, 0.9, 18.516], [1.855, 8.818, 12.347], [0.136, 9.057, 15.534], [2.986, 9.357, 14.811], [4.806, 5.094, 13.674], [6.007, 3.102, 15.468], [2.087, 3.109, 16.426], [3.3, 7.73, 16.591], [3.926, 8.21, 15.294], [1.387, 9.266, 17.201], [8.964, 2.465, 20.121], [4.776, 2.443, 20.24], [7.925, 2.416, 14.002], [0.002, 8.654, 10.502], [6.425, 2.492, 14.099], [2.901, 4.441, 16.847], [6.901, 1.061, 19.518], [1.531, 1.88, 17.262], [3.804, 4.749, 15.704], [5.832, 3.297, 12.971], [2.658, 1.124, 17.951]]}, "run_times": ["melt and quench of 2 cells with the learned potential PET-MAD, 64 runs (168 atoms): 2,026 to 5,715 s each on 4 vCPUs (AMD EPYC, Intel Xeon).", "r²SCAN relaxation in VASP, 127 runs (168 atoms): 1,042 to 12,945 s each on 16 vCPUs (AMD EPYC, Intel Xeon).", "HSE06 single point in VASP, 4 runs (168 atoms): 2,112 to 3,821 s each on 16 vCPUs (AMD EPYC)."]}